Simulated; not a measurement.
{"formula": "KCoScF6", "space_group": "P312", "property": "magnetic ground state among collinear orders", "method": {"name": "r²SCAN+U (U = 2.3 eV on Co)", "program": "dft", "known_error": "On oxides and halides with a U in our tests, it told rightly whether a magnet has a net moment or is an antiferromagnet in 158 of 184, missed measured ordered moments by 0.3 μB on average, and gave an order to 10 of 11 that really have none. Its competing phases and elements may have used any of our builds. Put on one zero, their energies agreed within 0.13 meV per atom in nine of ten, but about one magnetic run in fifty ended in another state."}, "notes": ["The moments are spins alone, and a site's is that within a sphere whose radius is about 0.4 of its atom's shortest bond.", "In our tests on five chlorides and bromides, the gap in r²SCAN with a U was up to 1.5 eV too narrow. We have tested no fluoride, whose gap may be several eV too narrow."], "caution": "Some of these results are doubtful; see the notes after them.", "structure": {"cell": {"a": 5.454, "c": 5.619}, "sites": [["K", "1a", 0, 0, 0], ["Co", "1d", "1/3", "2/3", 0.5], ["Sc", "1f", "2/3", "1/3", 0.5], ["F", "6l", 0.3735, 0.0039, 0.6938]], "relaxed_in": "r²SCAN+U (U = 2.3 eV on Co)", "starting_structure": "a calculated one from the Alexandria database"}, "values": {"magnetic_order": "ferromagnetic", "kind_of_order_is_decided_in_this_method": false, "net_moment_μB_per_formula_unit": 3.0, "magnetisation_T": 0.24, "site_moments_μB": {"Co": 2.65}}, "ground_state": {"method": "r²SCAN+U", "program": "dft", "energy_above_hull_meV_per_atom": 44}, "notes_on_the_results": {"notes": ["The lowest orders that were compared lie within 1 meV per magnetic atom of each other, so in this method the crystal would order only below about 10 K, if at all, unless other pairs of spins couple more strongly.", "The magnetic order is undecided, since the lowest states are too close to rank with confidence. One of them has opposed spins and no net moment, and the values are for another.", "This is the lowest state found from five collinear starts. With the full k-points, and relaxed only where that promised a gain, the best other state, in which the share of Co–Co pairs that are opposed is 2/3 at 5.45 Å and all at 5.62 Å, lies within 0.1 meV per Co of it.", "The electrons with a U may settle in several states, and this is the lowest that a search found in this cell."]}}